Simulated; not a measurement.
{"material": "amorphous Zr₀.₇Zn₀.₃O₁.₇ on 4H-SiC", "family": "amorphous insulators on GaN and silicon carbide", "design": {"channel": "4H-SiC", "host": "Zr", "guest": "Zn", "share": 0.3, "nitrogen": 0}, "what": "one periodic stack of amorphous Zr₀.₇Zn₀.₃O₁.₇ and 4H-SiC(0001), with two interfaces", "formula": "Zn11Zr26C120H24O75Si120", "method": "Quenched from the melt with the learned potential PET-MAD, and partly relaxed in r²SCAN with the channel's inner planes held. The barriers use this stack's line-up, HSE06 edges for the channel, and dielectric-dependent PBE0 edges for the vibrating glass. The channel is two mirrored halves, whose backs are capped with hydrogen and face each other across a gap.", "check_against_measurements": {"summary": "Barriers for holes were compared with 18 photoemission values from three groups, mostly of simple oxides on GaN. A change of insulator within one group's values was 0.63 eV off, against 1.03 eV for predicting no change, but among the metal oxides alone it was hardly better than predicting no change. Barriers for electrons failed the same check (1.6 eV off, no better than no change), and oxynitrides, the interface's own dipole and the other properties are unchecked.", "properties": {"barrier for holes": {"bar": "missed, with an error in a change of 0.63 eV, where 0.5 was allowed and predicting no change gives 1.03", "least_change_taken_as_resolved": "0.65 eV"}}, "failed": {"barrier for electrons": "an error in a change of 1.63 eV, against a bar of 0.50 and 1.60 for predicting no change"}}, "known_limit": "Against 12 measured cases on GaN and SiC, ten of this method's conduction edges were within about 0.8 eV, as often high as low. MgO's was about 3 eV too low, and that of an oxide of Al and Ti 1.5 eV too high. So a change in the barrier for electrons between insulators was no better than predicting none.", "caveats": ["By our own rule, a cell is partly crystallised if its cations' strongest Bragg peak is over half a perfect crystal's. Glassy ones have 0.15 to 0.4 of it, and some lie between.", "The hybrid's gaps of these glasses can miss those of real films by about 2 eV either way. Silica's is 9.9 eV against a measured 8.9 (Afanas'ev and Stesmans, 2000), and MgO's barriers on GaN are 2.3 eV for holes and 0.1 for electrons, against a measured 1.2 and 2.8 (Supardan and colleagues, 2019)."], "quench_ps": 13.8, "partly_crystallised": false, "strongest_bragg_peak_of_the_cations": 0.312, "barriers_ev": {"electrons": 0.196, "holes": 2.155}, "r2scan_gap_at_one_k_point_ev": 2.685, "largest_force_left_ev_angstrom": 0.056, "structure_from_learned_potential": {"lattice_angstrom": [[9.228, 5.328, 0.0], [-9.228, 5.328, 0.0], [0.0, 0.0, 43.616]], "sites_fractional": [["Si", 0.0055, 0.5021, 0.6292], ["Si", 0.1659, 0.8346, 0.6287], ["Si", 0.9994, 0.001, 0.6279], ["Si", 0.1681, 0.3364, 0.6286], ["Si", 0.3378, 0.6703, 0.6283], ["Si", 0.3304, 0.1657, 0.6295], ["Si", 0.4971, 0.4987, 0.6298], ["Si", 0.6664, 0.8345, 0.6291], ["Si", 0.5017, 0.0012, 0.6302], ["Si", 0.6628, 0.3318, 0.6287], ["Si", 0.8316, 0.6645, 0.6263], ["Si", 0.8348, 0.17, 0.6299], ["C", 0.17, 0.6696, 0.6144], ["C", 0.3351, 0.0014, 0.615], ["C", 0.1666, 0.1678, 0.6142], ["C", 0.3348, 0.5021, 0.614], ["C", 0.5024, 0.8371, 0.6143], ["C", 0.4974, 0.3329, 0.6149], ["C", 0.6639, 0.6662, 0.6143], ["C", 0.8326, 0.0015, 0.6148], ["C", 0.6666, 0.1674, 0.6151], ["C", 0.8331, 0.497, 0.6141], ["C", 0.9989, 0.8335, 0.6136], ["C", 0.0007, 0.3336, 0.6143], ["Si", 0.1673, 0.6671, 0.5709], ["Si", 0.3341, 0.0003, 0.5712], ["Si", 0.1667, 0.167, 0.5708], ["Si", 0.3337, 0.5004, 0.5708], ["Si", 0.5004, 0.8342, 0.5708], ["Si", 0.4993, 0.3333, 0.5711], ["Si", 0.6655, 0.6664, 0.5708], ["Si", 0.833, 0.0003, 0.571], ["Si", 0.6666, 0.1667, 0.5712], ["Si", 0.8332, 0.4989, 0.5707], ["Si", 0.0, 0.8334, 0.5705], ["Si", 0.9999, 0.3332, 0.571], ["C", 0.1667, 0.5, 0.5563], ["C", 0.3333, 0.8333, 0.5563], ["C", 0.1667, 1.0, 0.5563], ["C", 0.3333, 0.3333, 0.5563], ["C", 0.5, 0.6667, 0.5563], ["C", 0.5, 0.1667, 0.5563], ["C", 0.6667, 0.5, 0.5563], ["C", 0.8333, 0.8333, 0.5563], ["C", 0.6667, 1.0, 0.5563], ["C", 0.8333, 0.3333, 0.5563], ["C", 0.0, 0.6667, 0.5563], ["C", 0.0, 0.1667, 0.5563], ["Si", 0.1667, 0.5, 0.5129], ["Si", 0.3333, 0.8333, 0.5129], ["Si", 0.1667, 1.0, 0.5129], ["Si", 0.3333, 0.3333, 0.5129], ["Si", 0.5, 0.6667, 0.5129], ["Si", 0.5, 0.1667, 0.5129], ["Si", 0.6667, 0.5, 0.5129], ["Si", 0.8333, 0.8333, 0.5129], ["Si", 0.6667, 1.0, 0.5129], ["Si", 0.8333, 0.3333, 0.5129], ["Si", 0.0, 0.6667, 0.5129], ["Si", 0.0, 0.1667, 0.5129], ["C", 0.1667, 0.6667, 0.4984], ["C", 0.3333, 0.0, 0.4984], ["C", 0.1667, 0.1667, 0.4984], ["C", 0.3333, 0.5, 0.4984], ["C", 0.5, 0.8333, 0.4984], ["C", 0.5, 0.3333, 0.4984], ["C", 0.6667, 0.6667, 0.4984], ["C", 0.8333, 0.0, 0.4984], ["C", 0.6667, 0.1667, 0.4984], ["C", 0.8333, 0.5, 0.4984], ["C", 0.0, 0.8333, 0.4984], ["C", 0.0, 0.3333, 0.4984], ["Si", 0.1667, 0.6667, 0.4551], ["Si", 0.3333, 0.0, 0.4551], ["Si", 0.1667, 0.1667, 0.4551], ["Si", 0.3333, 0.5, 0.4551], ["Si", 0.5, 0.8333, 0.4551], ["Si", 0.5, 0.3333, 0.4551], ["Si", 0.6667, 0.6667, 0.4551], ["Si", 0.8333, 0.0, 0.4551], ["Si", 0.6667, 0.1667, 0.4551], ["Si", 0.8333, 0.5, 0.4551], ["Si", 0.0, 0.8333, 0.4551], ["Si", 0.0, 0.3333, 0.4551], ["C", 1.0, 0.5, 0.4408], ["C", 0.1667, 0.8333, 0.4408], ["C", 0.0, 0.0, 0.4408], ["C", 0.1667, 0.3333, 0.4408], ["C", 0.3333, 0.6667, 0.4408], ["C", 0.3333, 0.1667, 0.4408], ["C", 0.5, 0.5, 0.4408], ["C", 0.6667, 0.8333, 0.4408], ["C", 0.5, 1.0, 0.4408], ["C", 0.6667, 0.3333, 0.4408], ["C", 0.8333, 0.6667, 0.4408], ["C", 0.8333, 0.1667, 0.4408], ["Si", 1.0, 0.5, 0.3974], ["Si", 0.1667, 0.8333, 0.3974], ["Si", 0.0, 0.0, 0.3974], ["Si", 0.1667, 0.3333, 0.3974], ["Si", 0.3333, 0.6667, 0.3974], ["Si", 0.3333, 0.1667, 0.3974], ["Si", 0.5, 0.5, 0.3974], ["Si", 0.6667, 0.8333, 0.3974], ["Si", 0.5, 1.0, 0.3974], ["Si", 0.6667, 0.3333, 0.3974], ["Si", 0.8333, 0.6667, 0.3974], ["Si", 0.8333, 0.1667, 0.3974], ["C", 0.1667, 0.6667, 0.3829], ["C", 0.3333, 0.0, 0.3829], ["C", 0.1667, 0.1667, 0.3829], ["C", 0.3333, 0.5, 0.3829], ["C", 0.5, 0.8333, 0.3829], ["C", 0.5, 0.3333, 0.3829], ["C", 0.6667, 0.6667, 0.3829], ["C", 0.8333, 0.0, 0.3829], ["C", 0.6667, 0.1667, 0.3829], ["C", 0.8333, 0.5, 0.3829], ["C", 0.0, 0.8333, 0.3829], ["C", 0.0, 0.3333, 0.3829], ["H", 0.1667, 0.6667, 0.3584], ["H", 0.3333, 0.0, 0.3584], ["H", 0.1667, 0.1667, 0.3584], ["H", 0.3333, 0.5, 0.3584], ["H", 0.5, 0.8333, 0.3584], ["H", 0.5, 0.3333, 0.3584], ["H", 0.6667, 0.6667, 0.3584], ["H", 0.8333, 0.0, 0.3584], ["H", 0.6667, 0.1667, 0.3584], ["H", 0.8333, 0.5, 0.3584], ["H", 0.0, 0.8333, 0.3584], ["H", 0.0, 0.3333, 0.3584], ["Si", 0.0033, 0.5069, 0.9971], ["Si", 0.1664, 0.8337, 0.0009], ["Si", 0.0009, 0.0017, 0.0008], ["Si", 0.1697, 0.3355, 0.9997], ["Si", 0.3348, 0.6691, 0.9986], ["Si", 0.3326, 0.1692, 0.0018], ["Si", 0.5011, 0.5024, 0.0006], ["Si", 0.6683, 0.8352, 0.0007], ["Si", 0.5016, 0.0024, 0.0009], ["Si", 0.6674, 0.3351, 0.9968], ["Si", 0.8356, 0.6677, 0.0002], ["Si", 0.8308, 0.1646, 0.9995], ["C", 0.1678, 0.6682, 0.0141], ["C", 0.3336, 0.0012, 0.0145], ["C", 0.1667, 0.169, 0.0153], ["C", 0.3343, 0.5019, 0.0142], ["C", 0.5014, 0.8352, 0.0143], ["C", 0.5024, 0.3356, 0.014], ["C", 0.6687, 0.6683, 0.0143], ["C", 0.8336, 0.0009, 0.015], ["C", 0.6676, 0.1701, 0.0137], ["C", 0.8343, 0.5, 0.0129], ["C", 0.0004, 0.8343, 0.0147], ["C", 0.0004, 0.3359, 0.0121], ["Si", 0.1667, 0.6665, 0.0573], ["Si", 0.3334, 0.9999, 0.0579], ["Si", 0.1666, 0.1674, 0.0581], ["Si", 0.3332, 0.5002, 0.0575], ["Si", 0.5002, 0.8335, 0.0576], ["Si", 0.501, 0.3339, 0.0575], ["Si", 0.6671, 0.667, 0.0577], ["Si", 0.8333, 0.0004, 0.0579], ["Si", 0.6672, 0.168, 0.0573], ["Si", 0.8336, 0.4997, 0.0569], ["Si", 0.9999, 0.8333, 0.0579], ["Si", 0.0001, 0.3344, 0.0567], ["C", 0.1667, 0.5, 0.072], ["C", 0.3333, 0.8333, 0.072], ["C", 0.1667, 1.0, 0.072], ["C", 0.3333, 0.3333, 0.072], ["C", 0.5, 0.6667, 0.072], ["C", 0.5, 0.1667, 0.072], ["C", 0.6667, 0.5, 0.072], ["C", 0.8333, 0.8333, 0.072], ["C", 0.6667, 1.0, 0.072], ["C", 0.8333, 0.3333, 0.072], ["C", 0.0, 0.6667, 0.072], ["C", 0.0, 0.1667, 0.072], ["Si", 0.1667, 0.5, 0.1155], ["Si", 0.3333, 0.8333, 0.1155], ["Si", 0.1667, 1.0, 0.1155], ["Si", 0.3333, 0.3333, 0.1155], ["Si", 0.5, 0.6667, 0.1155], ["Si", 0.5, 0.1667, 0.1155], ["Si", 0.6667, 0.5, 0.1155], ["Si", 0.8333, 0.8333, 0.1155], ["Si", 0.6667, 1.0, 0.1155], ["Si", 0.8333, 0.3333, 0.1155], ["Si", 0.0, 0.6667, 0.1155], ["Si", 0.0, 0.1667, 0.1155], ["C", 0.1667, 0.6667, 0.1299], ["C", 0.3333, 0.0, 0.1299], ["C", 0.1667, 0.1667, 0.1299], ["C", 0.3333, 0.5, 0.1299], ["C", 0.5, 0.8333, 0.1299], ["C", 0.5, 0.3333, 0.1299], ["C", 0.6667, 0.6667, 0.1299], ["C", 0.8333, 0.0, 0.1299], ["C", 0.6667, 0.1667, 0.1299], ["C", 0.8333, 0.5, 0.1299], ["C", 0.0, 0.8333, 0.1299], ["C", 0.0, 0.3333, 0.1299], ["Si", 0.1667, 0.6667, 0.1732], ["Si", 0.3333, 0.0, 0.1732], ["Si", 0.1667, 0.1667, 0.1732], ["Si", 0.3333, 0.5, 0.1732], ["Si", 0.5, 0.8333, 0.1732], ["Si", 0.5, 0.3333, 0.1732], ["Si", 0.6667, 0.6667, 0.1732], ["Si", 0.8333, 0.0, 0.1732], ["Si", 0.6667, 0.1667, 0.1732], ["Si", 0.8333, 0.5, 0.1732], ["Si", 0.0, 0.8333, 0.1732], ["Si", 0.0, 0.3333, 0.1732], ["C", 1.0, 0.5, 0.1875], ["C", 0.1667, 0.8333, 0.1875], ["C", 0.0, 0.0, 0.1875], ["C", 0.1667, 0.3333, 0.1875], ["C", 0.3333, 0.6667, 0.1875], ["C", 0.3333, 0.1667, 0.1875], ["C", 0.5, 0.5, 0.1875], ["C", 0.6667, 0.8333, 0.1875], ["C", 0.5, 1.0, 0.1875], ["C", 0.6667, 0.3333, 0.1875], ["C", 0.8333, 0.6667, 0.1875], ["C", 0.8333, 0.1667, 0.1875], ["Si", 1.0, 0.5, 0.2309], ["Si", 0.1667, 0.8333, 0.2309], ["Si", 0.0, 0.0, 0.2309], ["Si", 0.1667, 0.3333, 0.2309], ["Si", 0.3333, 0.6667, 0.2309], ["Si", 0.3333, 0.1667, 0.2309], ["Si", 0.5, 0.5, 0.2309], ["Si", 0.6667, 0.8333, 0.2309], ["Si", 0.5, 1.0, 0.2309], ["Si", 0.6667, 0.3333, 0.2309], ["Si", 0.8333, 0.6667, 0.2309], ["Si", 0.8333, 0.1667, 0.2309], ["C", 0.1667, 0.6667, 0.2454], ["C", 0.3333, 0.0, 0.2454], ["C", 0.1667, 0.1667, 0.2454], ["C", 0.3333, 0.5, 0.2454], ["C", 0.5, 0.8333, 0.2454], ["C", 0.5, 0.3333, 0.2454], ["C", 0.6667, 0.6667, 0.2454], ["C", 0.8333, 0.0, 0.2454], ["C", 0.6667, 0.1667, 0.2454], ["C", 0.8333, 0.5, 0.2454], ["C", 0.0, 0.8333, 0.2454], ["C", 0.0, 0.3333, 0.2454], ["H", 0.1667, 0.6667, 0.2699], ["H", 0.3333, 0.0, 0.2699], ["H", 0.1667, 0.1667, 0.2699], ["H", 0.3333, 0.5, 0.2699], ["H", 0.5, 0.8333, 0.2699], ["H", 0.5, 0.3333, 0.2699], ["H", 0.6667, 0.6667, 0.2699], ["H", 0.8333, 0.0, 0.2699], ["H", 0.6667, 0.1667, 0.2699], ["H", 0.8333, 0.5, 0.2699], ["H", 0.0, 0.8333, 0.2699], ["H", 0.0, 0.3333, 0.2699], ["O", 0.1621, 0.8424, 0.8383], ["O", 0.935, 0.24, 0.8459], ["Zr", 0.3282, 0.0047, 0.935], ["Zn", 0.6827, 0.1744, 0.6945], ["O", 0.0176, 0.3173, 0.9034], ["O", 0.5467, 0.7883, 0.7919], ["Zr", 0.8763, 0.3099, 0.8064], ["Zr", 0.1197, 0.2595, 0.8702], ["Zr", 0.6983, 0.9962, 0.7676], ["Zn", 0.8429, 0.4944, 0.6818], ["Zn", 0.9922, 0.4557, 0.879], ["O", 0.8552, 0.7081, 0.8365], ["Zr", 0.3024, 0.9396, 0.7569], ["O", 0.6974, 0.3369, 0.7978], ["O", 0.5643, 0.4905, 0.9062], ["O", 0.6702, 0.8323, 0.9626], ["O", 0.6658, 0.3334, 0.9591], ["O", 0.72, 0.8771, 0.847], ["O", 0.1633, 0.8392, 0.9628], ["O", 0.3041, 0.4654, 0.9062], ["O", 0.2714, 0.4195, 0.8463], ["Zr", 0.6813, 0.6748, 0.9322], ["O", 0.5702, 0.5047, 0.7828], ["O", 0.06, 0.0551, 0.8522], ["Zn", 0.5427, 0.8748, 0.8317], ["Zn", 0.9482, 0.8748, 0.7544], ["Zn", 0.3697, 0.6765, 0.7683], ["O", 0.8544, 0.5033, 0.9024], ["O", 0.8099, 0.8986, 0.7787], ["O", 0.9637, 0.5115, 0.8372], ["O", 0.8801, 0.5179, 0.7241], ["O", 0.3249, 0.1634, 0.6675], ["O", 0.1753, 0.3319, 0.9615], ["Zr", 0.1931, 0.0466, 0.819], ["Zr", 0.7015, 0.7079, 0.805], ["Zr", 0.4635, 0.2903, 0.7031], ["O", 0.4926, 0.4936, 0.6683], ["O", 0.3579, 0.6787, 0.666], ["O", 0.658, 0.3243, 0.8618], ["Zr", 0.1237, 0.9596, 0.6975], ["O", 0.2951, 0.6824, 0.7216], ["Zn", 0.1931, 0.5333, 0.9348], ["O", 0.8302, 0.0079, 0.9074], ["O", 0.6621, 0.8295, 0.6674], ["O", 0.1421, 0.6367, 0.9006], ["O", 0.8634, 0.7552, 0.906], ["O", 0.5108, 0.9987, 0.6687], ["O", 0.8186, 0.651, 0.6637], ["Zr", 0.452, 0.5955, 0.8746], ["O", 0.9612, 0.4917, 0.7775], ["O", 0.5739, 0.7559, 0.9072], ["O", 0.9152, 0.2048, 0.7717], ["Zr", 0.281, 0.8236, 0.8733], ["O", 0.1806, 0.3536, 0.6657], ["O", 0.167, 0.8879, 0.905], ["O", 0.4389, 0.2016, 0.9122], ["O", 0.8317, 0.17, 0.6678], ["O", 0.0485, 0.0898, 0.7263], ["Zr", 0.6923, 0.679, 0.6961], ["O", 0.6804, 0.0979, 0.8069], ["Zr", 0.1271, 0.2689, 0.7521], ["O", 0.0161, 0.5321, 0.9595], ["O", 0.1071, 0.4159, 0.7251], ["O", 0.1219, 0.8077, 0.7283], ["Zr", 0.0203, 0.6846, 0.806], ["Zr", 0.0842, 0.5946, 0.7375], ["Zn", 0.8865, 0.8689, 0.8681], ["O", 0.8813, 0.8208, 0.7136], ["O", 0.2053, 0.7252, 0.778], ["O", 0.3228, 0.3504, 0.7228], ["Zr", 0.9882, 0.1512, 0.9351], ["Zr", 0.0057, 0.6944, 0.927], ["O", 0.0132, 0.5095, 0.6661], ["O", 0.4998, 0.0041, 0.9629], ["O", 0.4682, 0.9953, 0.8509], ["O", 0.0016, 0.0104, 0.9638], ["Zr", 0.2972, 0.5003, 0.6975], ["O", 0.2749, 0.4722, 0.7785], ["O", 0.3272, 0.1686, 0.9642], ["O", 0.1614, 0.8485, 0.6658], ["O", 0.8198, 0.1434, 0.9619], ["O", 0.422, 0.909, 0.9104], ["O", 0.5469, 0.5685, 0.8374], ["O", 0.8464, 0.6608, 0.7782], ["O", 0.839, 0.6701, 0.9621], ["Zr", 0.3789, 0.4061, 0.8073], ["O", 0.0974, 0.9037, 0.7841], ["O", 0.3799, 0.0623, 0.7943], ["O", 0.1694, 0.1821, 0.9097], ["O", 0.3131, 0.0824, 0.7239], ["Zn", 0.89, 0.0554, 0.6946], ["O", 0.3743, 0.7126, 0.8563], ["Zr", 0.497, 0.8444, 0.7012], ["Zr", 0.663, 0.3119, 0.9112], ["Zn", 0.7826, 0.0687, 0.8671], ["O", 0.0014, 0.0035, 0.6655], ["O", 0.6232, 0.4947, 0.7207], ["Zr", 0.6217, 0.9555, 0.9286], ["O", 0.3795, 0.2345, 0.8344], ["O", 0.4817, 0.9256, 0.7467], ["O", 0.6115, 0.2535, 0.7283], ["O", 0.5065, 0.5043, 0.9627], ["O", 0.1988, 0.2065, 0.7906], ["O", 0.7132, 0.0097, 0.7194], ["O", 0.6532, 0.3273, 0.6674], ["Zn", 0.7857, 0.5279, 0.8576], ["Zr", 0.7213, 0.4511, 0.757], ["O", 0.5228, 0.6816, 0.7172], ["Zr", 0.3661, 0.3386, 0.9303], ["Zr", 0.5397, 0.1807, 0.8277], ["O", 0.3385, 0.6704, 0.9619], ["O", 0.688, 0.1428, 0.9039]]}, "structure_after_r2scan": {"lattice_angstrom": [[9.228, 5.328, 0.0], [-9.228, 5.328, 0.0], [0.0, 0.0, 43.616]], "sites_fractional": [["Si", 0.0046, 0.5012, 0.629], ["Si", 0.1652, 0.8338, 0.6284], ["Si", 0.9992, 0.0003, 0.6276], ["Si", 0.1673, 0.3357, 0.6284], ["Si", 0.3368, 0.6691, 0.6281], ["Si", 0.3301, 0.165, 0.6291], ["Si", 0.4965, 0.4976, 0.6294], ["Si", 0.6659, 0.8335, 0.6288], ["Si", 0.5006, 0.9996, 0.6298], ["Si", 0.6624, 0.3306, 0.6285], ["Si", 0.831, 0.6639, 0.6263], ["Si", 0.8343, 0.1686, 0.6298], ["C", 0.1693, 0.6688, 0.6144], ["C", 0.3344, 0.0004, 0.6149], ["C", 0.1663, 0.1673, 0.6141], ["C", 0.3342, 0.5014, 0.6138], ["C", 0.5016, 0.8356, 0.6142], ["C", 0.4974, 0.3322, 0.6147], ["C", 0.6636, 0.6656, 0.6143], ["C", 0.8323, 0.0007, 0.6147], ["C", 0.6661, 0.1662, 0.615], ["C", 0.8327, 0.4968, 0.6141], ["C", 0.9983, 0.8325, 0.6135], ["C", 0.9999, 0.3329, 0.6142], ["Si", 0.1672, 0.667, 0.5709], ["Si", 0.3339, 0.0001, 0.5711], ["Si", 0.1667, 0.1669, 0.5708], ["Si", 0.3337, 0.5003, 0.5707], ["Si", 0.5003, 0.834, 0.5708], ["Si", 0.4993, 0.3331, 0.571], ["Si", 0.6654, 0.6664, 0.5707], ["Si", 0.833, 0.0002, 0.571], ["Si", 0.6666, 0.1665, 0.5712], ["Si", 0.8332, 0.4988, 0.5707], ["Si", 0.9998, 0.8332, 0.5705], ["Si", 0.9997, 0.333, 0.571], ["C", 0.1667, 0.5, 0.5563], ["C", 0.3333, 0.8333, 0.5563], ["C", 0.1667, 1.0, 0.5563], ["C", 0.3333, 0.3333, 0.5563], ["C", 0.5, 0.6667, 0.5563], ["C", 0.5, 0.1667, 0.5563], ["C", 0.6667, 0.5, 0.5563], ["C", 0.8333, 0.8333, 0.5563], ["C", 0.6667, 1.0, 0.5563], ["C", 0.8333, 0.3333, 0.5563], ["C", 0.0, 0.6667, 0.5563], ["C", 0.0, 0.1667, 0.5563], ["Si", 0.1667, 0.5, 0.5129], ["Si", 0.3333, 0.8333, 0.5129], ["Si", 0.1667, 1.0, 0.5129], ["Si", 0.3333, 0.3333, 0.5129], ["Si", 0.5, 0.6667, 0.5129], ["Si", 0.5, 0.1667, 0.5129], ["Si", 0.6667, 0.5, 0.5129], ["Si", 0.8333, 0.8333, 0.5129], ["Si", 0.6667, 1.0, 0.5129], ["Si", 0.8333, 0.3333, 0.5129], ["Si", 0.0, 0.6667, 0.5129], ["Si", 0.0, 0.1667, 0.5129], ["C", 0.1667, 0.6667, 0.4984], ["C", 0.3333, 0.0, 0.4984], ["C", 0.1667, 0.1667, 0.4984], ["C", 0.3333, 0.5, 0.4984], ["C", 0.5, 0.8333, 0.4984], ["C", 0.5, 0.3333, 0.4984], ["C", 0.6667, 0.6667, 0.4984], ["C", 0.8333, 0.0, 0.4984], ["C", 0.6667, 0.1667, 0.4984], ["C", 0.8333, 0.5, 0.4984], ["C", 0.0, 0.8333, 0.4984], ["C", 0.0, 0.3333, 0.4984], ["Si", 0.1667, 0.6667, 0.4551], ["Si", 0.3333, 0.0, 0.4551], ["Si", 0.1667, 0.1667, 0.4551], ["Si", 0.3333, 0.5, 0.4551], ["Si", 0.5, 0.8333, 0.4551], ["Si", 0.5, 0.3333, 0.4551], ["Si", 0.6667, 0.6667, 0.4551], ["Si", 0.8333, 0.0, 0.4551], ["Si", 0.6667, 0.1667, 0.4551], ["Si", 0.8333, 0.5, 0.4551], ["Si", 0.0, 0.8333, 0.4551], ["Si", 0.0, 0.3333, 0.4551], ["C", 1.0, 0.5, 0.4408], ["C", 0.1667, 0.8333, 0.4408], ["C", 0.0, 0.0, 0.4408], ["C", 0.1667, 0.3333, 0.4408], ["C", 0.3333, 0.6667, 0.4408], ["C", 0.3333, 0.1667, 0.4408], ["C", 0.5, 0.5, 0.4408], ["C", 0.6667, 0.8333, 0.4408], ["C", 0.5, 1.0, 0.4408], ["C", 0.6667, 0.3333, 0.4408], ["C", 0.8333, 0.6667, 0.4408], ["C", 0.8333, 0.1667, 0.4408], ["Si", 1.0, 0.5, 0.3974], ["Si", 0.1667, 0.8333, 0.3974], ["Si", 0.0, 0.0, 0.3974], ["Si", 0.1667, 0.3333, 0.3974], ["Si", 0.3333, 0.6667, 0.3974], ["Si", 0.3333, 0.1667, 0.3974], ["Si", 0.5, 0.5, 0.3974], ["Si", 0.6667, 0.8333, 0.3974], ["Si", 0.5, 1.0, 0.3974], ["Si", 0.6667, 0.3333, 0.3974], ["Si", 0.8333, 0.6667, 0.3974], ["Si", 0.8333, 0.1667, 0.3974], ["C", 0.1667, 0.6667, 0.3829], ["C", 0.3333, 0.0, 0.3829], ["C", 0.1667, 0.1667, 0.3829], ["C", 0.3333, 0.5, 0.3829], ["C", 0.5, 0.8333, 0.3829], ["C", 0.5, 0.3333, 0.3829], ["C", 0.6667, 0.6667, 0.3829], ["C", 0.8333, 0.0, 0.3829], ["C", 0.6667, 0.1667, 0.3829], ["C", 0.8333, 0.5, 0.3829], ["C", 0.0, 0.8333, 0.3829], ["C", 0.0, 0.3333, 0.3829], ["H", 0.1667, 0.6667, 0.3584], ["H", 0.3333, 0.0, 0.3584], ["H", 0.1667, 0.1667, 0.3584], ["H", 0.3333, 0.5, 0.3584], ["H", 0.5, 0.8333, 0.3584], ["H", 0.5, 0.3333, 0.3584], ["H", 0.6667, 0.6667, 0.3584], ["H", 0.8333, 0.0, 0.3584], ["H", 0.6667, 0.1667, 0.3584], ["H", 0.8333, 0.5, 0.3584], ["H", 0.0, 0.8333, 0.3584], ["H", 0.0, 0.3333, 0.3584], ["Si", 0.0021, 0.5046, 0.9971], ["Si", 0.1649, 0.8311, 0.0009], ["Si", 0.9997, 0.9994, 0.0008], ["Si", 0.1683, 0.333, 0.9996], ["Si", 0.3338, 0.6667, 0.9984], ["Si", 0.3313, 0.1667, 0.0017], ["Si", 0.4994, 0.4993, 0.0005], ["Si", 0.6674, 0.8328, 0.0006], ["Si", 0.5006, 0.9998, 0.0007], ["Si", 0.6663, 0.3324, 0.9969], ["Si", 0.8344, 0.6655, 0.0002], ["Si", 0.8296, 0.1623, 0.9994], ["C", 0.1672, 0.6662, 0.0141], ["C", 0.3328, 0.9992, 0.0143], ["C", 0.1658, 0.1668, 0.0152], ["C", 0.3332, 0.4998, 0.0141], ["C", 0.5005, 0.833, 0.0141], ["C", 0.5012, 0.3331, 0.0138], ["C", 0.6673, 0.6658, 0.0141], ["C", 0.8327, 0.9989, 0.0149], ["C", 0.6666, 0.1677, 0.0136], ["C", 0.8331, 0.4981, 0.0128], ["C", 0.9993, 0.8323, 0.0146], ["C", 0.9992, 0.3337, 0.0119], ["Si", 0.1665, 0.6661, 0.0573], ["Si", 0.3332, 0.9995, 0.0579], ["Si", 0.1664, 0.167, 0.058], ["Si", 0.333, 0.4998, 0.0574], ["Si", 0.4999, 0.8331, 0.0575], ["Si", 0.5007, 0.3334, 0.0574], ["Si", 0.6668, 0.6665, 0.0577], ["Si", 0.833, 0.9998, 0.0578], ["Si", 0.6669, 0.1673, 0.0573], ["Si", 0.8333, 0.4991, 0.0569], ["Si", 0.9996, 0.8328, 0.0578], ["Si", 0.9998, 0.3337, 0.0567], ["C", 0.1667, 0.5, 0.072], ["C", 0.3333, 0.8333, 0.072], ["C", 0.1667, 1.0, 0.072], ["C", 0.3333, 0.3333, 0.072], ["C", 0.5, 0.6667, 0.072], ["C", 0.5, 0.1667, 0.072], ["C", 0.6667, 0.5, 0.072], ["C", 0.8333, 0.8333, 0.072], ["C", 0.6667, 1.0, 0.072], ["C", 0.8333, 0.3333, 0.072], ["C", 0.0, 0.6667, 0.072], ["C", 0.0, 0.1667, 0.072], ["Si", 0.1667, 0.5, 0.1155], ["Si", 0.3333, 0.8333, 0.1155], ["Si", 0.1667, 1.0, 0.1155], ["Si", 0.3333, 0.3333, 0.1155], ["Si", 0.5, 0.6667, 0.1155], ["Si", 0.5, 0.1667, 0.1155], ["Si", 0.6667, 0.5, 0.1155], ["Si", 0.8333, 0.8333, 0.1155], ["Si", 0.6667, 1.0, 0.1155], ["Si", 0.8333, 0.3333, 0.1155], ["Si", 0.0, 0.6667, 0.1155], ["Si", 0.0, 0.1667, 0.1155], ["C", 0.1667, 0.6667, 0.1299], ["C", 0.3333, 0.0, 0.1299], ["C", 0.1667, 0.1667, 0.1299], ["C", 0.3333, 0.5, 0.1299], ["C", 0.5, 0.8333, 0.1299], ["C", 0.5, 0.3333, 0.1299], ["C", 0.6667, 0.6667, 0.1299], ["C", 0.8333, 0.0, 0.1299], ["C", 0.6667, 0.1667, 0.1299], ["C", 0.8333, 0.5, 0.1299], ["C", 0.0, 0.8333, 0.1299], ["C", 0.0, 0.3333, 0.1299], ["Si", 0.1667, 0.6667, 0.1732], ["Si", 0.3333, 0.0, 0.1732], ["Si", 0.1667, 0.1667, 0.1732], ["Si", 0.3333, 0.5, 0.1732], ["Si", 0.5, 0.8333, 0.1732], ["Si", 0.5, 0.3333, 0.1732], ["Si", 0.6667, 0.6667, 0.1732], ["Si", 0.8333, 0.0, 0.1732], ["Si", 0.6667, 0.1667, 0.1732], ["Si", 0.8333, 0.5, 0.1732], ["Si", 0.0, 0.8333, 0.1732], ["Si", 0.0, 0.3333, 0.1732], ["C", 1.0, 0.5, 0.1875], ["C", 0.1667, 0.8333, 0.1875], ["C", 0.0, 0.0, 0.1875], ["C", 0.1667, 0.3333, 0.1875], ["C", 0.3333, 0.6667, 0.1875], ["C", 0.3333, 0.1667, 0.1875], ["C", 0.5, 0.5, 0.1875], ["C", 0.6667, 0.8333, 0.1875], ["C", 0.5, 1.0, 0.1875], ["C", 0.6667, 0.3333, 0.1875], ["C", 0.8333, 0.6667, 0.1875], ["C", 0.8333, 0.1667, 0.1875], ["Si", 1.0, 0.5, 0.2309], ["Si", 0.1667, 0.8333, 0.2309], ["Si", 0.0, 0.0, 0.2309], ["Si", 0.1667, 0.3333, 0.2309], ["Si", 0.3333, 0.6667, 0.2309], ["Si", 0.3333, 0.1667, 0.2309], ["Si", 0.5, 0.5, 0.2309], ["Si", 0.6667, 0.8333, 0.2309], ["Si", 0.5, 1.0, 0.2309], ["Si", 0.6667, 0.3333, 0.2309], ["Si", 0.8333, 0.6667, 0.2309], ["Si", 0.8333, 0.1667, 0.2309], ["C", 0.1667, 0.6667, 0.2454], ["C", 0.3333, 0.0, 0.2454], ["C", 0.1667, 0.1667, 0.2454], ["C", 0.3333, 0.5, 0.2454], ["C", 0.5, 0.8333, 0.2454], ["C", 0.5, 0.3333, 0.2454], ["C", 0.6667, 0.6667, 0.2454], ["C", 0.8333, 0.0, 0.2454], ["C", 0.6667, 0.1667, 0.2454], ["C", 0.8333, 0.5, 0.2454], ["C", 0.0, 0.8333, 0.2454], ["C", 0.0, 0.3333, 0.2454], ["H", 0.1667, 0.6667, 0.2699], ["H", 0.3333, 0.0, 0.2699], ["H", 0.1667, 0.1667, 0.2699], ["H", 0.3333, 0.5, 0.2699], ["H", 0.5, 0.8333, 0.2699], ["H", 0.5, 0.3333, 0.2699], ["H", 0.6667, 0.6667, 0.2699], ["H", 0.8333, 0.0, 0.2699], ["H", 0.6667, 0.1667, 0.2699], ["H", 0.8333, 0.5, 0.2699], ["H", 0.0, 0.8333, 0.2699], ["H", 0.0, 0.3333, 0.2699], ["O", 0.1593, 0.8369, 0.838], ["O", 0.9321, 0.2358, 0.8461], ["Zr", 0.3255, 0.999, 0.9353], ["Zn", 0.6824, 0.172, 0.6941], ["O", 0.0154, 0.3123, 0.9033], ["O", 0.5436, 0.7846, 0.7919], ["Zr", 0.8729, 0.3054, 0.8064], ["Zr", 0.1154, 0.2525, 0.8702], ["Zr", 0.6956, 0.9922, 0.7677], ["Zn", 0.8413, 0.4917, 0.6817], ["Zn", 0.9881, 0.4499, 0.8789], ["O", 0.8509, 0.7039, 0.8365], ["Zr", 0.2999, 0.9378, 0.7569], ["O", 0.6928, 0.329, 0.7972], ["O", 0.5613, 0.4846, 0.9057], ["O", 0.6681, 0.8281, 0.9624], ["O", 0.6638, 0.3288, 0.9591], ["O", 0.7178, 0.8752, 0.8467], ["O", 0.1612, 0.8347, 0.9627], ["O", 0.3015, 0.4604, 0.9065], ["O", 0.2673, 0.414, 0.8466], ["Zr", 0.6774, 0.6679, 0.9325], ["O", 0.5674, 0.4999, 0.7828], ["O", 0.0558, 0.0495, 0.852], ["Zn", 0.5394, 0.8709, 0.8318], ["Zn", 0.9462, 0.8697, 0.7538], ["Zn", 0.3644, 0.6733, 0.7691], ["O", 0.8511, 0.4964, 0.9026], ["O", 0.8039, 0.8907, 0.7776], ["O", 0.9596, 0.5072, 0.8372], ["O", 0.8778, 0.5166, 0.7241], ["O", 0.3245, 0.1615, 0.6671], ["O", 0.1729, 0.3277, 0.9613], ["Zr", 0.19, 0.0421, 0.8189], ["Zr", 0.6988, 0.7038, 0.8049], ["Zr", 0.4619, 0.2881, 0.7028], ["O", 0.492, 0.492, 0.668], ["O", 0.3556, 0.676, 0.6659], ["O", 0.6571, 0.32, 0.8619], ["Zr", 0.1248, 0.9597, 0.6969], ["O", 0.2915, 0.681, 0.7214], ["Zn", 0.1899, 0.5273, 0.9351], ["O", 0.829, 0.0018, 0.9071], ["O", 0.6618, 0.828, 0.6671], ["O", 0.1383, 0.6308, 0.9005], ["O", 0.8587, 0.7456, 0.9056], ["O", 0.5087, 0.9951, 0.6684], ["O", 0.8159, 0.6479, 0.6637], ["Zr", 0.447, 0.5895, 0.8748], ["O", 0.9576, 0.4872, 0.7775], ["O", 0.572, 0.7506, 0.907], ["O", 0.9119, 0.2003, 0.7718], ["Zr", 0.2777, 0.8184, 0.8733], ["O", 0.1796, 0.3528, 0.6654], ["O", 0.1642, 0.8822, 0.9051], ["O", 0.4363, 0.1957, 0.912], ["O", 0.83, 0.1659, 0.6676], ["O", 0.0475, 0.0873, 0.7262], ["Zr", 0.6883, 0.675, 0.6957], ["O", 0.6785, 0.0929, 0.8075], ["Zr", 0.1241, 0.2648, 0.7519], ["O", 0.0136, 0.5276, 0.9594], ["O", 0.1053, 0.4141, 0.7253], ["O", 0.1184, 0.8073, 0.7282], ["Zr", 0.0158, 0.6793, 0.8063], ["Zr", 0.0808, 0.5918, 0.7375], ["Zn", 0.881, 0.8659, 0.8688], ["O", 0.8767, 0.8207, 0.7129], ["O", 0.2008, 0.7212, 0.7776], ["O", 0.3202, 0.3472, 0.7223], ["Zr", 0.9855, 0.1459, 0.9353], ["Zr", 0.0034, 0.6895, 0.9273], ["O", 0.0113, 0.5076, 0.6659], ["O", 0.4982, 0.0001, 0.9626], ["O", 0.4633, 0.9904, 0.8507], ["O", 0.0005, 0.0064, 0.9636], ["Zr", 0.2939, 0.4981, 0.6973], ["O", 0.2722, 0.4685, 0.7789], ["O", 0.3258, 0.1645, 0.9639], ["O", 0.1602, 0.8473, 0.6655], ["O", 0.8193, 0.1407, 0.9616], ["O", 0.4193, 0.9037, 0.9102], ["O", 0.5426, 0.5659, 0.8372], ["O", 0.8436, 0.6563, 0.7783], ["O", 0.837, 0.667, 0.962], ["Zr", 0.3759, 0.4022, 0.8075], ["O", 0.0935, 0.9, 0.7841], ["O", 0.3761, 0.0569, 0.7946], ["O", 0.1671, 0.177, 0.9097], ["O", 0.3135, 0.0811, 0.7236], ["Zn", 0.8835, 0.045, 0.6944], ["O", 0.3713, 0.7077, 0.8563], ["Zr", 0.4932, 0.8418, 0.701], ["Zr", 0.6601, 0.3048, 0.9116], ["Zn", 0.7777, 0.0655, 0.8672], ["O", 0.0013, 0.0022, 0.6652], ["O", 0.6207, 0.4922, 0.7208], ["Zr", 0.6173, 0.9479, 0.9288], ["O", 0.3768, 0.2303, 0.8343], ["O", 0.4777, 0.9211, 0.747], ["O", 0.6104, 0.2509, 0.7279], ["O", 0.504, 0.4996, 0.9625], ["O", 0.1976, 0.2028, 0.7903], ["O", 0.7094, 0.0061, 0.7194], ["O", 0.652, 0.3251, 0.6672], ["Zn", 0.7829, 0.5263, 0.859], ["Zr", 0.7178, 0.4465, 0.7569], ["O", 0.5174, 0.6772, 0.7162], ["Zr", 0.3634, 0.3331, 0.9304], ["Zr", 0.5371, 0.1769, 0.8279], ["O", 0.3368, 0.6677, 0.9616], ["O", 0.6845, 0.1351, 0.9035]]}, "definitions": "The barrier for holes is the channel's valence edge less the insulator's, and that for electrons is the insulator's conduction edge less the channel's. By our own rule, the glass's valence edge passes over one filled level for every 20 anions, which in oxides usually puts it 0.2 to 0.7 eV under the highest, and with nitrogen can put it further. Its conduction edge passes over up to as many empty levels that are spread over fewer than ten atoms.", "run_times": ["r²SCAN and HSE06 on the channel's crystal (8 atoms): 8 s on 16 vCPUs (Intel Xeon).", "melt, quench and vibrations of the glass with PET-MAD, 6 runs (108 atoms): 2,171 to 2,923 s each on 4 vCPUs (AMD EPYC).", "r²SCAN relaxation of the glass in the DFT code, 6 runs (108 atoms): 255 to 839 s each on 16 vCPUs (Intel Xeon).", "levels of the glass in the DFT code, once with HSE06 and twice with dielectric-dependent PBE0, 6 runs (108 atoms): 360 to 700 s each on 16 vCPUs (Intel Xeon).", "melt and quench of the insulator on the channel with PET-MAD, 10 runs (280 atoms): 532 to 2,054 s each on 16 vCPUs (AMD EPYC, Intel Xeon).", "r²SCAN relaxation of the stack in the DFT code, 10 runs (376 atoms): 250 to 514 s each on 16 vCPUs (Intel Xeon)."]}